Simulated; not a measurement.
{"formula": "ZnS", "space_group": "P3m1", "property": "Bader charges", "method": {"name": "r²SCAN, with Bader's analysis of the density", "program": "our DFT code", "known_error": "In our tests on over 100 crystals, our DFT code's and VASP's mean charges of an element differed by 0.01 e in the median, and by about 0.3 e at most, in perchlorates, where our DFT code's match a calculation with all the electrons."}, "notes": ["A Bader charge is not an oxidation state: in a salt it's usually smaller, and in an alloy it also counts how the atoms share the space.", "Our own script averages the atoms' charges, and gives any maximum of the density on a bond between two like atoms of a non-metal or metalloid to those atoms.", "The remaining notes are on the crystal's structure and ground state.", "The gap in r²SCAN is typically 20 to 30% too narrow, by our tests."], "structure": {"cell": {"a": 3.81, "c": 56.044}, "sites": [["Zn", "1a", 0, 0, 0], ["Zn", "1a", 0, 0, 0.1112], ["Zn", "1a", 0, 0, 0.2778], ["Zn", "1a", 0, 0, 0.4444], ["Zn", "1a", 0, 0, 0.6666], ["Zn", "1a", 0, 0, 0.7778], ["Zn", "1b", "1/3", "2/3", 0.0556], ["Zn", "1b", "1/3", "2/3", 0.2222], ["Zn", "1b", "1/3", "2/3", 0.3888], ["Zn", "1b", "1/3", "2/3", 0.5555], ["Zn", "1b", "1/3", "2/3", 0.7222], ["Zn", "1b", "1/3", "2/3", 0.8889], ["Zn", "1c", "2/3", "1/3", 0.1667], ["Zn", "1c", "2/3", "1/3", 0.3333], ["Zn", "1c", "2/3", "1/3", 0.4999], ["Zn", "1c", "2/3", "1/3", 0.6111], ["Zn", "1c", "2/3", "1/3", 0.8333], ["Zn", "1c", "2/3", "1/3", 0.9445], ["S", "1a", 0, 0, 0.0416], ["S", "1a", 0, 0, 0.1528], ["S", "1a", 0, 0, 0.3194], ["S", "1a", 0, 0, 0.486], ["S", "1a", 0, 0, 0.7082], ["S", "1a", 0, 0, 0.8194], ["S", "1b", "1/3", "2/3", 0.0973], ["S", "1b", "1/3", "2/3", 0.2639], ["S", "1b", "1/3", "2/3", 0.4305], ["S", "1b", "1/3", "2/3", 0.5972], ["S", "1b", "1/3", "2/3", 0.7639], ["S", "1b", "1/3", "2/3", 0.9306], ["S", "1c", "2/3", "1/3", 0.2084], ["S", "1c", "2/3", "1/3", 0.3749], ["S", "1c", "2/3", "1/3", 0.5415], ["S", "1c", "2/3", "1/3", 0.6527], ["S", "1c", "2/3", "1/3", 0.8749], ["S", "1c", "2/3", "1/3", 0.9861]], "relaxed_in": "r²SCAN", "starting_structure": "a calculated one from the Materials Project"}, "values": {"mean_charges_e": {"Zn": 0.97, "S": -0.97}, "mean_basin_volumes_Å3": {"Zn": 13.1, "S": 26.0}}, "ground_state": {"method": "r²SCAN", "program": "our DFT code", "energy_above_hull_meV_per_atom": 0, "magnetic_order": "none"}, "run_times": {"this_property": ["Our DFT code, r²SCAN single point with Bader charges (36 atoms, 100 k-points): 30 s on 16 vCPUs (AMD EPYC)."]}}